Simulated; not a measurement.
{"formula": "HgBeTe2", "space_group": "Cm", "property": "phonon spectrum", "method": {"name": "harmonic phonons by finite displacements in r²SCAN+rVV10", "program": "The DFT code for the forces and phonopy 4.13 for the dynamical matrices, with our own scripts for the force constants, their interpolation and the sums", "known_error": "In our tests of r²SCAN on insulators without moments, the highest optical frequency at Γ, without any longitudinal shift, was typically 1.3% from the measured one (91 crystals) and the entropy at 298 K 1.2% (62), with nine in ten within about 6 and 4%, but one soft polar mode was 30% too low. Those tests had phonopy's usual interpolation, and not this one, which hasn't been tested against measurement. It's least sure for the softest sound waves, which it can make too stiff or too soft, and so for the displacements, above all in layers, chains or molecules."}, "notes": ["The force constants are from frozen waves at 6 distinct wavevectors, on a superlattice that is at least 8 Å across.", "The LO–TO splitting is from Born charges and ε∞ found by perturbation theory with r²SCAN.", "The optical frequencies at Γ are without the shift of the longitudinal modes.", "On a superlattice under 10 Å across the displacements may be off by 5% or more, since it has few of the long waves on which they rest.", "The sums over the modes are given whether or not the crystal survives to each temperature, and leave out anharmonicity and thermal expansion.", "An instability between the calculated wavevectors could be missed, as could a weak one to a uniform strain.", "The Debye temperature is that of a Debye spectrum with the same mean frequency, and can lie far from the usual one, which rests on the sound waves.", "Wavevectors q are in the reciprocal axes of the conventional cell.", "The values leave out spin–orbit coupling.", "The remaining notes are on the crystal's structure and ground state.", "Without spin–orbit coupling, a narrow gap in r²SCAN+rVV10 of a compound of Sb, Te, Hg or Tl can be too wide as well as too narrow.", "With spin–orbit coupling a gap in r²SCAN+rVV10 is usually too narrow, so it needn't be nearer the real one than the gap without."], "values": {"has_imaginary_modes": false, "highest_frequency_cm-1": 467, "optical_frequencies_at_gamma_cm-1": [19, 32, 40, 50, 64, 70, 103, 122, 124, 127, 130, 138, 143, 145, 152, 363, 389, 418, 432, 442, 454], "highest_longitudinal_frequency_at_gamma_cm-1": 461, "frequencies_at_zone_boundary_cm-1": {"q = (1, 0, 0)": [18, 22, 27, 29, 38, 44, 48, 62, 92, 98, 121, 122, 129, 130, 138, 140, 145, 150, 360, 393, 423, 431, 461, 467], "q = (1, 0, 1/2)": [21, 24, 32, 37, 50, 54, 60, 72, 96, 102, 113, 118, 122, 127, 134, 137, 153, 154, 356, 391, 423, 426, 450, 460], "q = (0, 0, 1/2)": [22, 24, 30, 33, 51, 55, 65, 72, 74, 91, 113, 122, 126, 127, 139, 144, 153, 155, 360, 386, 417, 430, 447, 455], "q = (1/2, 1/2, 1/2)": [24, 27, 30, 37, 43, 50, 84, 92, 108, 120, 127, 134, 135, 139, 141, 145, 152, 153, 368, 384, 402, 418, 448, 455], "q = (1/2, 1/2, 0)": [26, 32, 42, 47, 49, 58, 88, 95, 110, 124, 125, 127, 132, 134, 137, 142, 159, 162, 367, 379, 398, 405, 442, 448]}, "dispersion_cm-1": {"(ζ, 0, 0)": {"ζ = 0": [0, 0, 0, 19, 33, 40, 50, 70, 71, 103, 123, 124, 127, 131, 139, 144, 149, 152, 363, 389, 421, 433, 450, 461], "ζ = 1/4*": [9, 10, 19, 22, 33, 41, 48, 69, 70, 104, 124, 124, 128, 131, 139, 142, 148, 152, 363, 389, 421, 432, 452, 462], "ζ = 1/2*": [15, 18, 20, 31, 39, 43, 44, 67, 71, 105, 123, 124, 128, 132, 136, 140, 147, 152, 361, 391, 422, 431, 456, 464], "ζ = 3/4*": [18, 21, 25, 30, 39, 45, 46, 64, 81, 104, 122, 122, 129, 131, 137, 140, 146, 151, 360, 392, 423, 431, 460, 466], "ζ = 1": [18, 22, 27, 29, 38, 44, 48, 62, 92, 98, 121, 122, 129, 130, 138, 140, 145, 150, 360, 393, 423, 431, 461, 467]}, "(0, ζ, 0)": {"ζ = 0": [0, 0, 0, 19, 32, 47, 50, 64, 70, 103, 122, 127, 131, 132, 139, 143, 145, 152, 366, 406, 418, 432, 442, 454], "ζ = 1/4*": [24, 32, 35, 37, 43, 50, 71, 85, 93, 109, 122, 128, 131, 135, 139, 146, 150, 151, 374, 400, 406, 414, 439, 447], "ζ = 1/2*": [26, 31, 42, 46, 51, 58, 87, 95, 110, 123, 126, 126, 132, 133, 138, 142, 158, 162, 367, 380, 397, 405, 442, 447], "ζ = 3/4*": [26, 33, 36, 37, 44, 50, 81, 88, 99, 107, 121, 125, 131, 136, 138, 139, 149, 154, 369, 394, 403, 425, 443, 455], "ζ = 1": [18, 22, 27, 29, 38, 44, 48, 62, 92, 98, 121, 122, 129, 130, 138, 140, 145, 150, 360, 393, 423, 431, 461, 467]}, "(0, 0, ζ)": {"ζ = 0": [0, 0, 0, 19, 32, 40, 51, 64, 70, 110, 122, 124, 127, 131, 140, 144, 146, 153, 363, 389, 419, 438, 447, 458], "ζ = 1/8*": [10, 10, 20, 20, 35, 42, 51, 65, 70, 107, 123, 124, 127, 130, 140, 143, 150, 152, 363, 388, 418, 437, 447, 458], "ζ = 1/4*": [17, 19, 21, 36, 40, 45, 53, 69, 71, 101, 120, 123, 127, 131, 135, 148, 150, 153, 362, 387, 418, 434, 447, 456], "ζ = 3/8*": [21, 23, 26, 36, 49, 51, 59, 72, 73, 94, 115, 123, 127, 128, 136, 147, 151, 155, 361, 386, 417, 431, 447, 455], "ζ = 1/2": [22, 24, 30, 33, 51, 55, 65, 72, 74, 91, 113, 122, 126, 127, 139, 144, 153, 155, 360, 386, 417, 430, 447, 455]}}, "density_of_states": {"bin_width_cm-1": 25, "percent_of_modes": [3, 19, 7, 8, 10, 23, 6, 0, 0, 0, 0, 0, 0, 0, 4, 5, 6, 7, 4]}, "mean_frequency_cm-1": 174, "mean_frequency_by_element_cm-1": {"Hg": 64, "Be": 402, "Te": 114}, "debye_temperature_of_the_mean_frequency_K": 333, "widest_gap_cm-1": 194, "branch_groups": [{"branches": 18, "range_cm-1": [0, 162], "kinetic_energy_percent": {"Te": 65, "Hg": 33}}, {"branches": 6, "range_cm-1": [356, 467], "kinetic_energy_percent": {"Be": 96}}], "zero_point_energy_meV_per_atom": 32.3, "vibrational_free_energy_meV_per_atom": {"50 K": 30, "100 K": 23, "200 K": -3, "298 K": -39, "600 K": -192, "1000 K": -455}, "vibrational_entropy_J_per_K_mol_atoms": {"50 K": 8.6, "100 K": 18.1, "200 K": 31.1, "298 K": 39.9, "600 K": 56.5, "1000 K": 69.0}, "isochoric_heat_capacity_J_per_K_mol_atoms": {"50 K": 10.7, "100 K": 16.3, "200 K": 21.0, "298 K": 22.8, "600 K": 24.4, "1000 K": 24.7}, "isochoric_specific_heat_at_298_K_J_per_g_K": 0.197, "mean_on_site_force_constant_N_per_m": {"Hg": 72, "Be": 88, "Te": 121}, "rms_displacement_along_one_axis_at_298_K_Å": {"Hg": 0.159, "Be": 0.12, "Te": 0.113}, "rms_displacement_along_one_axis_at_0_K_Å": {"Hg": 0.044, "Be": 0.073, "Te": 0.04}, "rms_displacement_by_axis_at_298_K_Å": {"Hg": {"a": 0.163, "b": 0.171, "c": 0.143}, "Be": {"a": 0.115, "b": 0.123, "c": 0.121}, "Te": {"a": 0.113, "b": 0.118, "c": 0.109}}}, "structure": {"cell": {"a": 14.12, "b": 4.24, "c": 7.536, "beta": 98.85}, "sites": [["Hg", "2a", 0, 0, 0], ["Hg", "2a", 0.2409, 0, 0.722], ["Be", "2a", 0.4896, 0, 0.47], ["Be", "2a", 0.7482, 0, 0.2392], ["Te", "2a", 0.2015, 0, 0.0753], ["Te", "2a", 0.4415, 0, 0.7651], ["Te", "2a", 0.6643, 0, 0.5006], ["Te", "2a", 0.9237, 0, 0.3212]], "relaxed_in": "r²SCAN+rVV10", "starting_structure": "a calculated one from the Alexandria database"}, "ground_state": {"method": "r²SCAN+rVV10", "program": "dft", "energy_above_hull_meV_per_atom": 35, "magnetic_order": "none"}, "notes_on_the_results": {"notes": ["For the interpolation, each force constant, apart from the dipoles' part, which is summed by Ewald's method, is shared among its pair's periodic images, with weights that fall as the seventh power of their distance, and the shares are then adjusted to meet Born and Huang's conditions of rotational invariance and zero stress. That leaves the modes at the superlattice's own wavevectors as they were calculated.", "The zone's boundary is listed only where a wave doubles the cell. The softest mode there has 74% of its kinetic energy on Hg and 26% on Te, and moves the atoms mostly along b. Hg moves furthest.", "The dispersion's lines are in the reciprocal axes of the conventional cell, and run from Γ up to the wave that doubles the primitive cell. A point with * is interpolated, which is least sure for the lowest branches, and can make a real mode imaginary, or an imaginary one real. At ζ = 0 the longitudinal modes have their shift for that direction. On a superlattice under 10 Å across, a low mode with * can be off by half or more, as one was in our test of HfVGe."]}, "run_times": {"this_property": ["r²SCAN+rVV10 single point, 131 runs: from 21 s (8 atoms, 128 k-points) to 2.0 min (16 atoms, 64 k-points) on 16 vCPUs, summing to 2.0 h.", "r²SCAN DFPT permittivity and Born charges with their ground state (8 atoms, 108 k-points, 864-point k-mesh for the field's response in a reduced basis): 7.5 min on 16 vCPUs (AMD EPYC).", "phonopy, phonon spectrum and thermal properties from given force constants (8 atoms): 3 s on 4 vCPUs (Intel Xeon).", "phonopy, phonon spectrum and thermal properties from given force constants (8 atoms): 22 s on 1 vCPU (Intel Xeon).", "phonopy, phonon density of states from given force constants (8 atoms): 6 s on 1 vCPU (Intel Xeon).", "phonopy, phonon dispersion from given force constants (8 atoms): 1 s on 1 vCPU (Intel Xeon).", "Together these used 33 vCPU-hours."]}}